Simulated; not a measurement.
{"formula": "NiTi2(PO4)3", "space_group": "R-3c", "property": "refractive index and optical absorption", "method": {"name": "r²SCAN+U by independent particles, moved to HSE06's gap, without excitons, local fields, phonons or spin–orbit coupling", "program": "dft", "known_error": "We have no test on magnets, and in our tests on 54 other crystals with direct gaps over 1.2 eV, it missed the refractive index measured below the gap by 3% on average."}, "notes": ["In a magnet one shift for all transitions is crude, and those within an ion's own shell, which colour many such crystals, are missing.", "HSE06 can hold up moments and open a false gap in a compound that is really a metal, as many with one d electron or a mixed valence are.", "The onsets share the error of HSE06's gap. In our tests on 44 magnetic insulators of 3d metals, HSE06 missed the measured gap, mostly an edge of absorption, by 0.7 eV on average, and was usually too wide.", "Coordinates of k are in the reciprocal axes of the conventional cell.", "The remaining notes are on the crystal's structure and ground state.", "In our tests on oxides, the gap in r²SCAN with a U missed measured ones by 0.5 eV on average, and was about as often too wide as too narrow.", "r²SCAN+U can choose the wrong magnetic order, or give one to a crystal that really has none."], "caution": "Some of these results are doubtful; see the notes after them.", "structure": {"cell": {"a": 8.594, "c": 20.403}, "sites": [["Ni", "6b", 0, 0, 0], ["Ti", "12c", 0, 0, 0.1436], ["P", "18e", 0.2965, 0, 0.25], ["O", "36f", 0.0092, 0.1993, 0.311], ["O", "36f", 0.0158, 0.1819, 0.9254]], "relaxed_in": "r²SCAN+U (U = 2.4 eV on Ni and 1.4 eV on Ti)", "starting_structure": "a calculated one from the Materials Project"}, "values": {"refractive_index_at_long_wavelengths": 2.77, "electronic_permittivity": 7.68, "refractive_index_at_589_nm": 1.77, "refractive_index_at_589_nm_by_polarisation": {"across c": 1.88, "along c": 1.54}, "birefringence_at_long_wavelengths": 2.078, "birefringence_at_589_nm": 0.34, "abbe_number": null, "onset_of_direct_absorption_at_1_per_μm_eV": 0.5, "onset_above_band_gap_eV": 0.01, "onset_of_direct_absorption_at_10_per_μm_eV": 0.54, "direct_absorption_at_589_nm_per_μm": 0, "efficiency_of_an_ideal_solar_cell_0.5_μm_thick_by_direct_absorption_percent": 4.2}, "ground_state": {"method": "r²SCAN+U", "program": "dft", "energy_above_hull_meV_per_atom": 28, "magnetic_order": "ferromagnetic", "kind_of_order_is_decided_in_this_method": false}, "notes_on_the_results": {"notes": ["Every transition is moved up by 0.22 eV, which makes the least direct gap 0.50 eV, as in HSE06. That is also its band gap, to within 0.02 eV.", "The transition across r²SCAN+U's least direct gap, at a point near k = (0, 0, 0.98), is weak: its Kane energy 2|p|²/m is 0.07 eV, as a mean over polarisations (0.00 across c and 0.22 along c). No transition at that point up to 3.0 eV higher has a mean Kane energy of 1 eV. But absorption is strong just above that gap, so the transition across the least direct gap doesn't describe the edge.", "The polarisations' onsets lie close together: their spread, from where one reaches 1 per μm to where all do, is 0.08 eV.", "Up to 7 eV, the mean ε₂, smoothed by 0.1 eV, has peaks of 14 at 0.6 eV, 0.13 at 1.5 eV, 0.71 at 3.8 eV and 2.7 at 4.9 eV.", "The mean index rises by 0.1320 from 656 to 486 nm, for an Abbe number of 5.8, which doesn't count, since the crystal absorbs at or near those wavelengths.", "Sunlight (AM1.5G) offers 66.8 mA/cm² above the band gap of 0.48 eV, of which a film 500 nm thick on a mirror, with no reflection at its front, absorbs 22.5. With only the radiative loss of a perfect absorber with that gap, a film's efficiency would be 4.2%.", "Where absorption is strong near so narrow a direct gap, a small error in that gap changes the index greatly, even at long wavelengths. So the index, the permittivity and any birefringence may be far off.", "The remaining notes are on the crystal's structure and ground state.", "The lowest calculated mixture of competing phases rests on the fitted energy of Ni, with which that metal's compounds are usually off by 0.1 eV for each of its atoms, and seldom by over 0.3. Alloys and other metal-rich compounds of Ni are left out in r²SCAN+U, and one of them might lower the mixture.", "The magnetic order is undecided, since the lowest states are too close to rank with confidence."]}, "run_times": {"this_property": ["HSE06 single point with band energies, 3 runs (36 atoms, 16 k-points, spin-polarised): from 87 s (bands at 5 k-points) to 99 s (bands at 11 k-points) on 16 vCPUs (AMD EPYC), summing to 4.7 min.", "PBEsol+U single point, 2 runs (36 atoms, 9 k-points, spin-polarised): 14 to 26 s each on 4 vCPUs.", "PBEsol+U search for the lowest filling of the orbitals (36 atoms, 9 k-points, spin-polarised, light settings): 5.6 min on 4 vCPUs (AMD EPYC).", "r²SCAN+U single point with independent-particle optics (36 atoms, 108 k-points, 260 bands, k·p interpolation between the k-points, spin-polarised): 70 s on 16 vCPUs (AMD EPYC).", "r²SCAN+U single point with independent-particle optics (36 atoms, 108 k-points, 1 k-point for the optics, 71 empty bands, spin-polarised): 66 s on 16 vCPUs (AMD EPYC).", "Together these used 2.3 vCPU-hours."]}}